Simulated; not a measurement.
{"formula": "NiV2O6", "space_group": "P4_2/mnm", "property": "electric field gradients and quadrupole couplings", "method": {"name": "r²SCAN+U (U = 2.4 eV on Ni and 1 eV on V)", "program": "our DFT code", "known_error": "In our tests on 74 crystals, none a known magnet or with a U, 83 quadrupole couplings lay typically 10% from the measured ones, but small ones can be far off, and in four salts with nearly degenerate d orbitals Fe's Mössbauer splittings were mostly 1.6 to 3 times too large."}, "notes": ["The gradients are for atoms at rest. Vzz is the tensor's principal value of largest size. A coupling is the size of eQVzz/h, for the isotope's tabulated quadrupole moment Q (Stone, IAEA, INDC(NDS)-0833, 2021). A site's number counts its element's sites in the structure's order.", "The gradient at Ni is less sure than the known error says. In our repeats of gradients over 0.3 × 10²¹ V/m² that passed our other checks, our DFT code's and VASP's sizes differed by over a quarter at 17 of 48 sites of Ni and 12 of 44 of Ir, against 4% of all others.", "The gradients are those of the magnetic state, whose order, uneven filling of the orbitals or slight distortion can give a site a gradient or an asymmetry that the structure's symmetry forbids. Where it makes a site's atoms differ, the largest is given. An NQR line leaves out the hyperfine field of that order, which would split it.", "The remaining notes are on the crystal's structure and ground state.", "In our tests on oxides of divalent Mn or Ni, the gap in r²SCAN with a U was mostly too narrow, by up to 1.8 eV.", "r²SCAN+U can choose the wrong magnetic order, or give one to a crystal that really has none."], "caution": "Some of these results are doubtful; see the notes after them.", "structure": {"cell": {"a": 4.558, "c": 8.483}, "sites": [["Ni", "2a", 0, 0, 0], ["V", "4e", 0, 0, 0.3286], ["O", "4f", 0.315, 0.315, 0], ["O", "8j", 0.2956, 0.2956, 0.3191]], "relaxed_in": "r²SCAN+U (U = 2.4 eV on Ni and 1 eV on V)", "starting_structure": "a calculated one from the Open Quantum Materials Database"}, "values": {"sites": {"Ni": {"Vzz_1e21_V_per_m2": -1.02, "asymmetry": 0.87, "isotope": "61Ni", "quadrupole_coupling_size_MHz": 3.98, "highest_NQR_line_MHz": 2.23}, "V": {"Vzz_1e21_V_per_m2": 3.07, "asymmetry": 0.45, "Vzz_axis": "at right angles to c (towards a neighbouring O)", "isotope": "51V", "quadrupole_coupling_size_MHz": 3.86, "highest_NQR_line_MHz": 0.811}, "O1": {"Vzz_1e21_V_per_m2": 2.82, "asymmetry": 0.01, "isotope": "17O", "quadrupole_coupling_size_MHz": 1.75, "highest_NQR_line_MHz": 0.524}, "O2": {"Vzz_1e21_V_per_m2": -4.0, "asymmetry": 0.71, "isotope": "17O", "quadrupole_coupling_size_MHz": 2.48, "highest_NQR_line_MHz": 0.688}}}, "ground_state": {"method": "r²SCAN+U", "program": "our DFT code", "energy_above_hull_meV_per_atom": 95, "magnetic_order": "antiferromagnetic"}, "notes_on_the_results": {"notes": ["By Löwdin's projections, V's d orbitals hold 3.10 electrons, and dxy + dx²−y² − (dxz + dyz)/2 − dz² is −0.04, with z along the axis of Vzz. These counts move charge from anions to cations, so they compare only between sites with like neighbours, and to about 0.03 electron. A positive imbalance makes Vzz more positive, but uneven p orbitals, which aren't counted, often outweigh it.", "Where the asymmetry is near 1, Vzz's sign and axis say little.", "The remaining notes are on the crystal's structure and ground state.", "Another structure of this formula, a measured one (COD 2002496) in space group P-1, lies 94 meV per atom below the crystal."]}, "run_times": {"this_property": ["Our DFT code, r²SCAN+U single point with electric field gradients (36 atoms, 96 k-points, spin-polarised): 2.4 min on 16 vCPUs (Intel Xeon).", "Our DFT code, r²SCAN+U single point (36 atoms, 96 k-points, spin-polarised): 56 s on 16 vCPUs (AMD EPYC).", "Together these used 54 vCPU-minutes."]}}